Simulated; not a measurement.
{"formula": "AgCd2AlO4", "space_group": "I-42m", "property": "orbital make-up of the electronic states", "method": {"name": "r²SCAN, with Löwdin's projections of the states", "program": "our DFT code", "known_error": "In our tests on 61 crystals, our DFT code and VASP agreed within 0.05 eV on a centre and 1 point on a share nine times in ten, but another choice of orbitals often changes a share by 10 to 60% of itself, and typically moves a centre by 0.1 eV, or by 0.3 for an early metal's d and 0.7 for a metal's p."}, "notes": ["Our DFT code projects the states on free atoms' orbitals, made orthogonal by Löwdin's method, and our own script averages over energy, so counts and shares are approximate.", "A shell's centre is the mean energy of the middle 80% of its filled states, over all its element's atoms, and its marks are the means around their 10% and 90% points. Its count includes its share of the bonds, so a formally empty shell has one too.", "What a shell has below the lowest energy that is counted, as in the 2s bands of N, O and F, is left out, so its count can be short.", "In our tests against measurement (in arXiv:1505.05245 and arXiv:2007.11150), r²SCAN put the d states of Zn and Cd 1.6 to 3.2 eV too high.", "Energies are from the valence-band top, and states are counted down to −12 eV, or −17 for Cd 4d. A shell may have gaps between its marks, so its centre is a mean and needn't be a level. Weight in a distant band can pull a mark far out, and the centre too.", "The shares of the highest filled and the lowest empty state are means over any states that are degenerate with them. Those within 0.3 eV can differ, since a flatter band nearby can outweigh that state.", "The remaining notes are on the crystal's structure and ground state.", "r²SCAN puts Cu's and Ag's filled d levels too high, so such a compound's gap is typically 0.8 to 1.5 eV too narrow, and can close."], "caution": "Some of these results are doubtful; see the notes after them.", "structure": {"cell": {"a": 5.116, "c": 8.756}, "sites": [["Ag", "2a", 0, 0, 0], ["Cd", "4d", 0, 0.5, 0.25], ["Al", "2b", 0, 0, 0.5], ["O", "8i", 0.2011, 0.2011, 0.3854]], "relaxed_in": "r²SCAN", "starting_structure": "a calculated one from the Alexandria database"}, "values": {"filled_shells": {"Ag 4d": {"electrons_per_atom": 9.9, "centre_eV": -1.95, "lower_mark_eV": -3.6, "upper_mark_eV": -0.7}, "Cd 4d": {"electrons_per_atom": 9.9, "centre_eV": -7.11, "lower_mark_eV": -7.5, "upper_mark_eV": -5.3}, "Al 3p": {"electrons_per_atom": 0.8, "centre_eV": -3.88, "lower_mark_eV": -6.6, "upper_mark_eV": -1.7}, "O 2p": {"electrons_per_atom": 5.3, "centre_eV": -2.88, "lower_mark_eV": -5.7, "upper_mark_eV": -1.0}}, "shares_within_0.3_eV_of_the_valence_band_top_percent": {"O 2p": 50, "Ag 4d": 45, "Cd 4d": 2, "Al 3p": 1, "the rest": 3}, "shares_within_0.3_eV_of_the_conduction_band_bottom_percent": {"O 2p": 11, "Ag 4d": 2, "the rest": 86}, "shares_of_the_highest_filled_state_percent": {"O 2p": 55, "Ag 4d": 42, "Cd 4d": 1, "the rest": 2}, "shares_of_the_lowest_empty_state_percent": {"O 2p": 3, "Ag 4d": 2, "the rest": 95}}, "ground_state": {"method": "r²SCAN", "program": "our DFT code", "energy_above_hull_meV_per_atom": 93, "magnetic_order": "none"}, "notes_on_the_results": {"notes": ["The rest of the states lies in shells that aren't named, such as most elements' outer s, or in no orbital, as between the atoms. At the conduction-band bottom it is so large that the named shells are a poor description. Most metals' empty p shells aren't projected on, so their neighbours' counts and shares take in part of that weight."]}, "run_times": {"this_property": ["Our DFT code, r²SCAN single point with density of states (8 atoms, 7×7×7 k-mesh, 13×13×13 k-mesh for the density of states): 8 s on 16 vCPUs (AMD EPYC)."]}}